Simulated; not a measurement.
{"material": "amorphous SiO₂/largely crystalline HfO₂ with an oxide layer of 75% Th and 25% Sr", "family": "dipole layers between amorphous silica and largely crystalline hafnia", "design": {"dopant": "Sr", "codopant": "Th", "share": 75}, "added_cations_1e14_per_cm2": {"Sr": 1.81, "Th": 5.44}, "method": "Learned potentials made this structure. NEP89 quenched the two films, and PET-MAD relaxed them, and then, with every mass set to 25 u, melted the middle of the stack at 5000 K, held it at 3200 K for 4.5 ps, cooled it to 1400 K in 9 ps and then to 100 K, and relaxed it. r²SCAN at 500 eV (PAW, Γ point, dipole correction) then relaxed it for up to 12 steps, towards 0.12 eV/Å. Atoms tagged 0 stayed where the potentials put them, and those tagged 2 moved as one body. The undoped stacks' and crystalline oxides' values were calculated beforehand in the DFT code, with the same PAW files. A threshold shift is the vacuum step of a blank, which is the same stack with a layer of HfO₂, less this stack's.", "check_against_measurements": "This method missed its check: for six elements, differences between mean shifts were 0.32 V off, where 0.25 was allowed and predicting no change gives 0.44. That supports a large change's direction, and not its size. The other quantities are unchecked. Measured with Sr alone, in other stacks: the most negative of five caps of unknown dose (Kirsch et al., Applied Physics Letters, 2008), whose shifts were 0.25 to 0.6 V in size (Sivasubramani et al., VLSI Symposium 2007). No measured shift was compared for Th.", "limits": "There is no silicon channel, gate metal or fixed charge, and the layer was put at the interface by hand. The potentials have no explicit long-range electrostatics. PET-MAD's energies favour large dipoles more than r²SCAN's do, so it probably exaggerates differences between layers. The slab's free faces can set its gap. The melt's height is fixed by an assumed volume for each oxide, which the added thickness mostly repeats.", "note": "This is one small glass. Its step scatters from glass to glass by 0.6 to 1.2 V, depending on the layer, so only the mean of many is a prediction. A state's shares are as the DFT code divides it among the atoms, and another division would give other shares.", "zero_of_the_shifts": "The blank only adds HfO₂ to HfO₂, which should shift nothing, yet its vacuum step lies 0.26 ± 0.05 V from that of the stack with no layer, for an unknown cause. So the zero of these shifts is unsure by about that much, and those from the blank were mostly more negative than the measured ones.", "threshold_shift_of_all_cells_V": {"mean": -0.555, "standard_error": 0.072, "cells": 128, "mean_from_the_stack_with_no_layer": -0.291}, "r2SCAN": {"vacuum_step_hafnia_less_silica_eV": -2.07, "slab_gap_eV": 3.779, "highest_filled_state_shares": {"Si": 0.04, "O": 0.94, "Hf": 0.0, "Sr": 0.01, "Th": 0.0}, "lowest_empty_state_shares": {"Si": 0.0, "O": 0.39, "Hf": 0.61, "Sr": 0.0, "Th": 0.0}, "threshold_shift_V": 0.443, "largest_force_left_eV_per_angstrom": 0.298, "dopants": {"Sr": {"effective_coordination_number": 5.48, "oxygen_bond_angstrom": 2.595, "share_of_its_oxygens_on_Si": 0.92, "share_of_its_oxygens_on_Hf": 0.08}, "Th": {"effective_coordination_number": 6.0, "oxygen_bond_angstrom": 2.342, "share_of_its_oxygens_on_Si": 0.45, "share_of_its_oxygens_on_Hf": 0.65}}, "Si_O_Si_bridges": 39, "oxygens_on_one_Si": 18, "O_O_bonds": 0}, "structure_from_the_learned_potentials": {"cell_angstrom": [10.5, 10.5, 29.0], "elements": "Si Si O O Si O O Si O Si Si Si O O O O Si Si O O O O Si O O O O O Si O Si O O O O O Si O Si O Si O O O O O O O O O Si O Si Si Si Si O Si O O O O O Si Si O O O O O O Si O O O O O O Hf O O O O O Hf O O Hf O Hf O O Hf O O O Hf Hf O Hf Hf O O Hf O O O O Hf Hf O Hf Hf Hf O O O O Hf O O O O O O O Hf O Hf Hf O O Hf O O O O Hf Hf Hf O Hf O O Sr O O O O O O O Th O Sr Th Th O Th Th O Th O O O O", "tags": "1001111011100101110100101010010110101001110001111110100011100001001110101122122121122222211111211212222112122221212111122211111121222121212111221111111111111111111111", "positions_angstrom": [[6.508, 6.823, 15.086], [10.06, 7.42, 6.123], [2.42, 7.739, 7.262], [3.334, 8.079, 9.642], [0.704, 9.934, 14.019], [0.574, 3.476, 9.21], [6.388, 6.397, 9.35], [6.4, 3.985, 6.67], [5.607, 10.017, 10.401], [6.822, 0.83, 14.478], [8.174, 1.874, 11.947], [7.18, 6.887, 5.817], [9.618, 8.591, 7.175], [6.815, 5.204, 14.588], [2.889, 2.609, 8.186], [1.062, 9.415, 9.939], [0.828, 1.63, 11.715], [7.596, 5.27, 9.136], [6.654, 5.325, 5.727], [10.357, 6.014, 12.72], [2.307, 5.9, 5.466], [6.117, 7.909, 5.086], [3.855, 4.742, 11.199], [0.992, 3.598, 6.66], [4.919, 5.919, 11.596], [8.722, 7.001, 5.257], [2.365, 8.076, 12.064], [6.251, 1.048, 8.234], [8.091, 9.01, 7.54], [1.348, 3.038, 12.352], [3.432, 8.661, 8.112], [1.758, 1.221, 10.451], [7.638, 0.284, 15.828], [0.709, 1.144, 8.107], [7.241, 4.661, 10.67], [4.889, 4.062, 7.239], [2.654, 3.488, 13.305], [2.571, 5.163, 7.94], [4.986, 8.916, 5.711], [2.323, 4.891, 14.013], [1.613, 0.221, 9.124], [7.85, 0.81, 13.165], [0.806, 8.001, 5.219], [0.138, 6.085, 6.884], [6.625, 2.439, 6.089], [7.088, 7.256, 11.819], [7.436, 1.397, 10.594], [0.737, 7.033, 10.194], [9.742, 1.955, 11.456], [9.047, 5.893, 9.376], [6.42, 6.082, 10.982], [2.778, 10.134, 8.105], [1.913, 8.063, 10.508], [1.266, 2.675, 7.995], [3.678, 4.028, 8.306], [6.469, 0.862, 6.609], [4.321, 4.17, 9.764], [7.529, 3.74, 14.228], [7.876, 3.32, 12.694], [7.447, 4.266, 7.869], [7.717, 10.283, 6.553], [4.834, 8.659, 7.318], [3.55, 8.438, 5.025], [6.72, 0.267, 9.606], [1.484, 5.181, 6.714], [7.299, 7.582, 7.303], [3.958, 3.578, 12.335], [7.902, 9.615, 9.071], [10.499, 7.567, 16.277], [5.354, 0.035, 5.684], [6.087, 6.623, 16.665], [2.321, 7.546, 5.647], [4.588, 0.905, 16.713], [2.179, 9.493, 14.526], [3.757, 4.182, 23.924], [6.203, 7.676, 23.972], [2.668, 0.621, 20.312], [6.522, 5.924, 22.16], [7.639, 0.676, 22.44], [2.857, 2.301, 14.369], [3.802, 5.921, 21.964], [2.195, 5.989, 18.458], [5.124, 7.704, 20.103], [9.056, 9.424, 21.963], [7.64, 4.175, 22.446], [9.01, 7.676, 23.92], [3.756, 0.677, 23.915], [2.391, 7.673, 22.441], [6.198, 0.672, 23.965], [1.569, 4.062, 18.543], [8.228, 2.396, 17.88], [2.608, 9.416, 18.234], [1.329, 7.794, 17.778], [10.368, 8.637, 13.531], [9.004, 0.678, 23.916], [2.663, 7.557, 16.281], [3.252, 2.375, 16.29], [10.304, 5.924, 23.549], [1.609, 1.07, 16.638], [2.391, 4.175, 22.446], [5.056, 9.422, 23.543], [6.521, 2.426, 22.157], [1.276, 9.425, 22.162], [9.116, 5.894, 19.866], [2.804, 2.363, 18.452], [6.201, 4.171, 23.975], [10.184, 0.014, 15.192], [9.05, 2.429, 21.963], [5.053, 5.923, 23.551], [2.388, 0.676, 22.444], [3.801, 2.432, 21.965], [3.724, 6.104, 19.896], [7.642, 7.674, 22.445], [4.121, 2.227, 19.949], [1.272, 5.924, 22.154], [0.204, 2.336, 18.44], [4.458, 3.903, 16.605], [5.296, 9.05, 17.964], [9.071, 8.972, 16.118], [9.008, 4.182, 23.921], [3.804, 9.422, 21.959], [1.271, 2.425, 22.154], [2.601, 7.764, 20.336], [7.999, 9.03, 17.988], [5.15, 0.468, 19.89], [10.487, 9.657, 17.922], [1.383, 0.594, 18.648], [8.001, 4.085, 20.327], [10.303, 9.423, 23.55], [6.504, 7.432, 18.601], [0.953, 7.672, 23.971], [0.947, 0.676, 23.973], [5.053, 2.424, 23.55], [7.86, 7.704, 20.278], [0.951, 4.172, 23.972], [10.483, 4.445, 19.668], [3.76, 7.675, 23.914], [3.966, 9.325, 19.81], [10.302, 2.425, 23.548], [9.29, 9.324, 19.695], [7.904, 0.675, 20.08], [9.123, 2.388, 19.792], [6.527, 9.423, 22.152], [9.05, 5.926, 21.963], [9.188, 8.171, 11.125], [8.856, 3.681, 15.156], [7.979, 5.953, 18.261], [0.84, 0.51, 12.844], [7.827, 7.785, 15.141], [5.52, 10.426, 14.246], [6.573, 2.486, 14.792], [10.404, 0.514, 20.078], [10.17, 2.227, 16.184], [1.358, 3.742, 16.576], [4.947, 8.63, 12.116], [0.158, 4.926, 10.774], [6.542, 0.653, 18.035], [10.344, 7.526, 19.41], [1.369, 6.874, 13.963], [6.412, 4.303, 17.355], [5.375, 5.594, 18.901], [4.066, 9.21, 15.803], [5.241, 7.594, 14.446], [2.371, 5.29, 11.175], [2.953, 4.164, 20.252], [5.675, 2.742, 18.863]]}, "structure_after_r2SCAN": {"cell_angstrom": [10.5, 10.5, 29.0], "elements": "Si Si O O Si O O Si O Si Si Si O O O O Si Si O O O O Si O O O O O Si O Si O O O O O Si O Si O Si O O O O O O O O O Si O Si Si Si Si O Si O O O O O Si Si O O O O O O Si O O O O O O Hf O O O O O Hf O O Hf O Hf O O Hf O O O Hf Hf O Hf Hf O O Hf O O O O Hf Hf O Hf Hf Hf O O O O Hf O O O O O O O Hf O Hf Hf O O Hf O O O O Hf Hf Hf O Hf O O Sr O O O O O O O Th O Sr Th Th O Th Th O Th O O O O", "tags": "1001111011100101110100101010010110101001110001111110100011100001001110101122122121122222211111211212222112122221212111122211111121222121212111221111111111111111111111", "positions_angstrom": [[6.765, 6.332, 14.821], [10.06, 7.42, 6.123], [2.42, 7.739, 7.262], [3.302, 8.05, 9.623], [0.984, 9.661, 13.978], [0.593, 3.436, 9.242], [6.312, 6.288, 9.369], [6.4, 3.985, 6.67], [5.562, 9.981, 10.326], [6.995, 0.346, 14.21], [8.398, 1.484, 11.791], [7.18, 6.887, 5.817], [9.618, 8.591, 7.175], [7.008, 4.762, 14.211], [2.889, 2.609, 8.186], [0.992, 9.378, 9.859], [0.998, 1.346, 11.666], [7.557, 5.216, 9.176], [6.654, 5.325, 5.727], [10.338, 5.814, 12.739], [2.307, 5.9, 5.466], [6.117, 7.909, 5.086], [3.795, 4.709, 11.266], [0.992, 3.598, 6.66], [4.897, 5.852, 11.656], [8.722, 7.001, 5.257], [2.306, 8.064, 11.984], [6.251, 1.048, 8.234], [8.091, 9.01, 7.54], [1.332, 2.784, 12.355], [3.432, 8.661, 8.112], [1.973, 1.095, 10.41], [7.788, -0.301, 15.509], [0.709, 1.144, 8.107], [7.244, 4.604, 10.735], [4.889, 4.062, 7.239], [2.684, 3.191, 13.28], [2.571, 5.163, 7.94], [4.986, 8.916, 5.711], [2.276, 4.48, 14.133], [1.61, 0.186, 9.082], [8.029, 0.322, 12.894], [0.806, 8.001, 5.219], [0.138, 6.085, 6.884], [6.625, 2.439, 6.089], [7.07, 7.221, 11.773], [7.489, 1.323, 10.49], [0.699, 6.967, 10.183], [9.924, 1.348, 11.254], [8.996, 5.871, 9.395], [6.387, 6.01, 11.01], [2.778, 10.134, 8.105], [1.853, 8.036, 10.441], [1.266, 2.675, 7.995], [3.678, 4.028, 8.306], [6.469, 0.862, 6.609], [4.209, 4.218, 9.794], [7.767, 3.305, 14.052], [8.346, 2.93, 12.575], [7.447, 4.266, 7.869], [7.717, 10.283, 6.553], [4.834, 8.659, 7.318], [3.55, 8.438, 5.025], [6.703, 0.213, 9.563], [1.484, 5.181, 6.714], [7.299, 7.582, 7.303], [3.942, 3.456, 12.284], [7.886, 9.57, 9.068], [10.79, 7.014, 16.029], [5.354, 0.035, 5.684], [6.515, 6.05, 16.42], [2.321, 7.546, 5.647], [4.998, 0.368, 16.497], [2.418, 9.092, 14.435], [4.248, 3.566, 23.672], [6.694, 7.06, 23.72], [3.125, 0.018, 20.052], [7.013, 5.308, 21.908], [8.13, 0.06, 22.188], [3.028, 1.915, 14.198], [4.292, 5.305, 21.712], [2.678, 5.434, 18.228], [5.594, 7.133, 19.85], [9.547, 8.808, 21.711], [8.131, 3.559, 22.194], [9.501, 7.06, 23.668], [4.247, 0.061, 23.663], [2.882, 7.057, 22.189], [6.689, 0.056, 23.713], [2.057, 3.509, 18.397], [8.712, 1.749, 17.632], [3.055, 8.804, 17.957], [1.692, 7.217, 17.505], [10.454, 8.422, 13.659], [9.495, 0.062, 23.664], [2.931, 7.008, 15.95], [3.679, 1.86, 16.073], [10.795, 5.308, 23.297], [2.034, 0.57, 16.432], [2.882, 3.559, 22.194], [5.547, 8.806, 23.291], [7.012, 1.81, 21.905], [1.767, 8.809, 21.91], [9.549, 5.298, 19.616], [3.275, 1.797, 18.221], [6.692, 3.555, 23.723], [10.474, -0.227, 15.149], [9.541, 1.813, 21.711], [5.544, 5.306, 23.299], [2.879, 0.06, 22.192], [4.292, 1.816, 21.713], [4.208, 5.527, 19.644], [8.133, 7.058, 22.193], [4.605, 1.624, 19.688], [1.763, 5.307, 21.902], [0.68, 1.792, 18.275], [4.888, 3.369, 16.394], [5.716, 8.473, 17.71], [9.411, 8.422, 15.672], [9.499, 3.566, 23.669], [4.295, 8.806, 21.707], [1.762, 1.808, 21.902], [3.076, 7.176, 20.105], [8.439, 8.473, 17.703], [5.605, -0.136, 19.633], [10.986, 9.039, 17.716], [1.823, 0.009, 18.382], [8.458, 3.47, 20.082], [10.794, 8.807, 23.298], [6.961, 6.866, 18.331], [1.444, 7.056, 23.719], [1.438, 0.06, 23.721], [5.544, 1.808, 23.298], [8.318, 7.102, 20.021], [1.442, 3.556, 23.72], [10.952, 3.907, 19.461], [4.251, 7.059, 23.662], [4.414, 8.733, 19.544], [10.793, 1.809, 23.296], [9.747, 8.722, 19.409], [8.356, 0.057, 19.841], [9.567, 1.757, 19.556], [7.018, 8.807, 21.9], [9.541, 5.31, 21.711], [9.127, 8.167, 11.059], [8.907, 3.284, 15.211], [8.433, 5.347, 17.993], [1.137, 0.227, 12.8], [8.103, 7.265, 14.806], [5.65, 10.021, 13.949], [6.8, 2.007, 14.474], [10.849, -0.084, 19.832], [10.589, 1.886, 16.025], [1.809, 3.243, 16.453], [4.882, 8.582, 11.99], [0.07, 4.873, 10.777], [6.992, 0.042, 17.78], [10.781, 6.907, 19.156], [1.591, 6.548, 13.764], [6.882, 3.747, 17.123], [5.861, 5.031, 18.674], [4.362, 8.718, 15.659], [5.468, 7.158, 14.326], [2.322, 5.294, 11.448], [3.453, 3.572, 20.028], [6.152, 2.135, 18.595]]}, "run_times": ["melt and quench of 2 cells with the learned potential PET-MAD, 64 runs (166 atoms): 2,112 to 5,669 s each on 4 vCPUs (AMD EPYC, Intel Xeon).", "r²SCAN relaxation, 128 runs (166 atoms): 172 to 1,540 s each on 16 vCPUs (AMD EPYC, Intel Xeon).", "HSE06 single point, 4 runs (166 atoms): 456 to 964 s each on 16 vCPUs (AMD EPYC, Intel Xeon)."]}